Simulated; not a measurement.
{"formula": "SrCa4Te5", "space_group": "I4/mmm", "property": "refractive index and optical absorption", "method": {"name": "r²SCAN with spin–orbit coupling, by independent particles, with the shift that would give HSE06's gap without the coupling, and without excitons, local fields or phonons", "program": "dft", "known_error": "In our tests it missed 15 measured gaps of compounds of Tl, Pb or Bi by 0.4 eV on average, mostly too low, and eight refractive indices were 4% too high."}, "notes": ["Each transition is smeared by 0.1 eV, which limits how well an onset is placed.", "The onsets share the error of HSE06's gap. In our tests on 150 semiconductors to which it gave 1 to 4 eV, HSE06 missed the measured gap by 0.3 eV on average, and was up to about 1 eV too narrow in ionic ones.", "The remaining notes are on the crystal's structure and ground state.", "The gap in r²SCAN+rVV10 is typically 20 to 30% too narrow, by our tests.", "With spin–orbit coupling a gap in r²SCAN+rVV10 is usually too narrow, so it needn't be nearer the real one than the gap without."], "values": {"refractive_index_at_long_wavelengths": 2.41, "electronic_permittivity": 5.82, "refractive_index_at_589_nm": 2.6, "birefringence_at_long_wavelengths": 0.002, "birefringence_at_589_nm": 0.002, "abbe_number": null, "onset_of_direct_absorption_at_1_per_μm_eV": 3.05, "onset_above_band_gap_eV": 1.03, "onset_of_direct_absorption_at_10_per_μm_eV": 3.34, "direct_absorption_at_589_nm_per_μm": 0, "efficiency_of_an_ideal_solar_cell_0.5_μm_thick_by_direct_absorption_percent": 3.2}, "structure": {"cell": {"a": 4.542, "c": 32.041}, "sites": [["Sr", "2a", 0, 0, 0], ["Ca", "4e", 0, 0, 0.2011], ["Ca", "4e", 0, 0, 0.3987], ["Te", "2b", 0, 0, 0.5], ["Te", "4e", 0, 0, 0.1026], ["Te", "4e", 0, 0, 0.2997]], "relaxed_in": "r²SCAN+rVV10", "starting_structure": "a calculated one from the Alexandria database"}, "ground_state": {"method": "r²SCAN+rVV10", "program": "dft", "energy_above_hull_meV_per_atom": 11, "magnetic_order": "none"}, "notes_on_the_results": {"notes": ["Every transition is moved up by 0.35 eV, which without the coupling would make the least direct gap 2.37 eV, as in HSE06. The coupling narrows r²SCAN's least direct gap by 0.27 eV, to 1.74 eV, which the shift makes 2.09 eV. It narrows r²SCAN's band gap by 0.28 eV, and the same change turns the 2.30 eV in HSE06 into 2.03 eV.", "Direct absorption that is under 1 per μm, but can still matter in a thick piece, begins at the least direct gap of 2.09 eV.", "The polarisations' onsets lie close together: their spread, from where one reaches 1 per μm to where all do, is 0.01 eV.", "Up to 9 eV, the mean ε₂, smoothed, has a peak of 9.3 at 5.6 eV.", "The mean index rises by 0.1741 from 656 to 486 nm, for an Abbe number of 9.2, which doesn't count, since the crystal absorbs at or near those wavelengths.", "Sunlight (AM1.5G) offers 14.0 mA/cm² above the band gap of 2.03 eV, of which a film 500 nm thick on a mirror, with no reflection at its front, absorbs 2.1 by direct transitions. With only the radiative loss of a perfect absorber with that gap, a film's efficiency would be 3.2%.", "Without the coupling, by the same functional and shift, absorption would reach 1 per μm at 3.24 eV, which is 0.94 eV above its band gap of 2.30 eV; the index at 589 nm would be 2.59; a film's efficiency would be 2.3%."]}, "run_times": {"this_property": ["r²SCAN single point, 2 runs (10 atoms): 8 s (25 k-points) and 13 s (128 k-points) on 4 vCPUs (AMD EPYC).", "r²SCAN single point with band energies, 3 runs (10 atoms, 25 k-points): from 10 s (bands at 6 k-points) to 19 s (bands at 49 k-points) on 4 vCPUs (AMD EPYC), summing to 42 s.", "HSE06 single point with band energies (10 atoms, 25 k-points, bands at 4 k-points): 21 s on 16 vCPUs (AMD EPYC).", "r²SCAN+SOC single point with band energies (10 atoms, 25 k-points, with a search for the band edges over many further k-points): 15 s on 16 vCPUs (AMD EPYC).", "r²SCAN+SOC single point with independent-particle optics (10 atoms, 49 k-points, 3,136-point k-mesh for the optics, 166 empty bands): 23 min on 32 vCPUs (AMD EPYC).", "r²SCAN single point with independent-particle optics (10 atoms, 49 k-points, 3,136-point k-mesh for the optics, 83 empty bands): 2.7 min on 16 vCPUs (AMD EPYC).", "r²SCAN single point with independent-particle optics (10 atoms, 49 k-points, 83 empty bands): 2.5 min on 4 vCPUs (AMD EPYC).", "Together these used 13 vCPU-hours."]}}